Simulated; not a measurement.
{"formula": "Nb12WO33", "space_group": "C2", "property": "Raman spectrum", "method": {"name": "harmonic modes at Γ, from force constants, Born charges and Raman tensors by perturbation theory in r²SCAN, with Placzek's formula for a powder's areas at 532 nm and 300 K, off resonance", "program": "The DFT code, with our own scripts for the modes, their symmetries and their areas", "known_error": "In our tests on 40 insulators, half of 110 measured Raman lines were met within 1.4%, and nine in ten within 7%; the line of largest area was the one that is measured strongest in 8 of 10 crystals (whose spectra we took from memory), and no efficiency was set against a measured one."}, "notes": ["Strongest means of largest area. Widths aren't calculated, and a narrow line may stand taller.", "Only a few kinds of bond are examined in naming a mode's motion, so it may also stretch others.", "Polar modes are given at their transverse frequencies, with only the Raman area that is scattered within about 15 cm⁻¹ of those. Their longitudinal and oblique waves scatter at other frequencies, and are left out of the lines, the total and the shares.", "Stability away from Γ wasn't calculated.", "The values leave out spin–orbit coupling.", "The remaining notes are on the crystal's structure and ground state.", "The gap in r²SCAN is typically 20 to 30% too narrow, by our tests."], "caution": "Some of these results are doubtful; see the notes after them.", "values": {"lines_allowed_by_symmetry": 135, "strongest_line_cm-1": 577, "strongest_line_percent_of_area": 9, "strongest_line_efficiency_1e-9_per_cm_per_sr": 470, "total_efficiency_1e-9_per_cm_per_sr": 5300, "lines": [{"frequency_cm-1": 50, "symmetry": "A", "area_percent_of_strongest": null, "kinetic_energy_and_motion": "Nb 62%, O 26%"}, {"frequency_cm-1": 59, "symmetry": "B", "area_percent_of_strongest": 16, "kinetic_energy_and_motion": "Nb 80%, O 20%"}, {"frequency_cm-1": 60, "symmetry": "A", "area_percent_of_strongest": 22, "kinetic_energy_and_motion": "Nb 94%"}, {"frequency_cm-1": 67, "symmetry": "A", "area_percent_of_strongest": 16, "kinetic_energy_and_motion": "Nb 82%, O 18%"}, {"frequency_cm-1": 68, "symmetry": "B", "area_percent_of_strongest": 4, "kinetic_energy_and_motion": "Nb 83%, O 16%"}, {"frequency_cm-1": 76, "symmetry": "B", "area_percent_of_strongest": "<1", "kinetic_energy_and_motion": "Nb 57%, O 24%, W 19%"}, {"frequency_cm-1": 76, "symmetry": "A", "area_percent_of_strongest": 3, "kinetic_energy_and_motion": "Nb 89%"}, {"frequency_cm-1": 80, "symmetry": "B", "area_percent_of_strongest": "<1", "kinetic_energy_and_motion": "Nb 74%, O 17%"}, {"frequency_cm-1": 84, "symmetry": "A", "area_percent_of_strongest": 5, "kinetic_energy_and_motion": "W 49%, Nb 34%, O 16%"}, {"frequency_cm-1": 87, "symmetry": "B", "area_percent_of_strongest": 4, "kinetic_energy_and_motion": "Nb 81%, O 17%"}, {"frequency_cm-1": 88, "symmetry": "A", "area_percent_of_strongest": 18, "kinetic_energy_and_motion": "Nb 68%, O 23%"}, {"frequency_cm-1": 96, "symmetry": "B", "area_percent_of_strongest": "<1", "kinetic_energy_and_motion": "O 89%"}, {"frequency_cm-1": 110, "symmetry": "B", "area_percent_of_strongest": 14, "kinetic_energy_and_motion": "Nb 42%, W 37%, O 22%"}, {"frequency_cm-1": 111, "symmetry": "B", "area_percent_of_strongest": 25, "kinetic_energy_and_motion": "Nb 90%"}, {"frequency_cm-1": 115, "symmetry": "A", "area_percent_of_strongest": 13, "kinetic_energy_and_motion": "Nb 77%, O 23%"}, {"frequency_cm-1": 117, "symmetry": "A", "area_percent_of_strongest": 21, "kinetic_energy_and_motion": "Nb 82%, O 17%"}, {"frequency_cm-1": 117, "symmetry": "B", "area_percent_of_strongest": 39, "kinetic_energy_and_motion": "Nb 81%"}, {"frequency_cm-1": 122, "symmetry": "B", "area_percent_of_strongest": 61, "kinetic_energy_and_motion": "Nb 81%"}, {"frequency_cm-1": 123, "symmetry": "A", "area_percent_of_strongest": 3, "kinetic_energy_and_motion": "Nb 84%, O 16%"}, {"frequency_cm-1": 127, "symmetry": "B", "area_percent_of_strongest": 14, "kinetic_energy_and_motion": "Nb 56%, O 25%, W 19%"}, {"frequency_cm-1": 128, "symmetry": "A", "area_percent_of_strongest": 3, "kinetic_energy_and_motion": "O 61%, Nb 39%"}, {"frequency_cm-1": 134, "symmetry": "B", "area_percent_of_strongest": 2, "kinetic_energy_and_motion": "O 54%, Nb 35%"}, {"frequency_cm-1": 138, "symmetry": "A", "area_percent_of_strongest": "<1", "kinetic_energy_and_motion": "O 72%, Nb 28%"}, {"frequency_cm-1": 152, "symmetry": "B", "area_percent_of_strongest": 1, "kinetic_energy_and_motion": "O 64%, Nb 25%"}, {"frequency_cm-1": 156, "symmetry": "A", "area_percent_of_strongest": 3, "kinetic_energy_and_motion": "O 59%, Nb 41%"}, {"frequency_cm-1": 158, "symmetry": "A", "area_percent_of_strongest": 4, "kinetic_energy_and_motion": "O 80%, Nb 20%"}, {"frequency_cm-1": 162, "symmetry": "A", "area_percent_of_strongest": 4, "kinetic_energy_and_motion": "O 56%, Nb 44%"}, {"frequency_cm-1": 168, "symmetry": "B", "area_percent_of_strongest": 6, "kinetic_energy_and_motion": "O 62%, Nb 37%"}, {"frequency_cm-1": 169, "symmetry": "A", "area_percent_of_strongest": 2, "kinetic_energy_and_motion": "O 92%"}, {"frequency_cm-1": 182, "symmetry": "B", "area_percent_of_strongest": 2, "kinetic_energy_and_motion": "Nb 53%, O 46%"}, {"frequency_cm-1": 186, "symmetry": "A", "area_percent_of_strongest": 7, "kinetic_energy_and_motion": "O 76%, Nb 22%"}, {"frequency_cm-1": 191, "symmetry": "B", "area_percent_of_strongest": 6, "kinetic_energy_and_motion": "O 78%, Nb 22%"}, {"frequency_cm-1": 192, "symmetry": "A", "area_percent_of_strongest": 6, "kinetic_energy_and_motion": "O 65%, Nb 35%"}, {"frequency_cm-1": 192, "symmetry": "B", "area_percent_of_strongest": 4, "kinetic_energy_and_motion": "O 70%, Nb 28%"}, {"frequency_cm-1": 197, "symmetry": "B", "area_percent_of_strongest": 3, "kinetic_energy_and_motion": "O 89%"}, {"frequency_cm-1": 200, "symmetry": "B", "area_percent_of_strongest": 3, "kinetic_energy_and_motion": "O 71%, Nb 29%"}, {"frequency_cm-1": 203, "symmetry": "A", "area_percent_of_strongest": 3, "kinetic_energy_and_motion": "O 72%, Nb 28%"}, {"frequency_cm-1": 210, "symmetry": "B", "area_percent_of_strongest": 6, "kinetic_energy_and_motion": "O 75%, Nb 22%"}, {"frequency_cm-1": 212, "symmetry": "A", "area_percent_of_strongest": 19, "kinetic_energy_and_motion": "O 76%, Nb 23%"}, {"frequency_cm-1": 219, "symmetry": "A", "area_percent_of_strongest": 22, "kinetic_energy_and_motion": "O 57%, Nb 43%"}, {"frequency_cm-1": 220, "symmetry": "B", "area_percent_of_strongest": 11, "kinetic_energy_and_motion": "O 72%, Nb 27%"}, {"frequency_cm-1": 224, "symmetry": "B", "area_percent_of_strongest": 5, "kinetic_energy_and_motion": "O 80%, Nb 19%"}, {"frequency_cm-1": 227, "symmetry": "A", "area_percent_of_strongest": 6, "kinetic_energy_and_motion": "O 83%, Nb 17%"}, {"frequency_cm-1": 228, "symmetry": "B", "area_percent_of_strongest": 5, "kinetic_energy_and_motion": "O 82%, Nb 17%"}, {"frequency_cm-1": 229, "symmetry": "A", "area_percent_of_strongest": 2, "kinetic_energy_and_motion": "O 92%"}, {"frequency_cm-1": 235, "symmetry": "B", "area_percent_of_strongest": 10, "kinetic_energy_and_motion": "O 70%, Nb 29%"}, {"frequency_cm-1": 238, "symmetry": "B", "area_percent_of_strongest": 25, "kinetic_energy_and_motion": "O 82%, Nb 17%"}, {"frequency_cm-1": 240, "symmetry": "A", "area_percent_of_strongest": 51, "kinetic_energy_and_motion": "O 74%, Nb 26%"}, {"frequency_cm-1": 244, "symmetry": "A", "area_percent_of_strongest": 2, "kinetic_energy_and_motion": "O 79%, Nb 20%"}, {"frequency_cm-1": 247, "symmetry": "B", "area_percent_of_strongest": 5, "kinetic_energy_and_motion": "O 79%, Nb 21%"}, {"frequency_cm-1": 248, "symmetry": "A", "area_percent_of_strongest": 2, "kinetic_energy_and_motion": "O 89%"}, {"frequency_cm-1": 249, "symmetry": "B", "area_percent_of_strongest": 4, "kinetic_energy_and_motion": "O 71%, Nb 27%"}, {"frequency_cm-1": 254, "symmetry": "A", "area_percent_of_strongest": "<1", "kinetic_energy_and_motion": "O 92%"}, {"frequency_cm-1": 255, "symmetry": "B", "area_percent_of_strongest": 14, "kinetic_energy_and_motion": "O 91%"}, {"frequency_cm-1": 258, "symmetry": "A", "area_percent_of_strongest": 21, "kinetic_energy_and_motion": "O 80%, Nb 19%"}, {"frequency_cm-1": 260, "symmetry": "B", "area_percent_of_strongest": 22, "kinetic_energy_and_motion": "O 92%"}, {"frequency_cm-1": 261, "symmetry": "A", "area_percent_of_strongest": 7, "kinetic_energy_and_motion": "O 90%"}, {"frequency_cm-1": 262, "symmetry": "B", "area_percent_of_strongest": 3, "kinetic_energy_and_motion": "O 83%, Nb 16%"}, {"frequency_cm-1": 263, "symmetry": "A", "area_percent_of_strongest": 3, "kinetic_energy_and_motion": "O 85%"}, {"frequency_cm-1": 265, "symmetry": "A", "area_percent_of_strongest": 11, "kinetic_energy_and_motion": "O 76%, Nb 24%"}, {"frequency_cm-1": 266, "symmetry": "B", "area_percent_of_strongest": 5, "kinetic_energy_and_motion": "O 86%"}, {"frequency_cm-1": 271, "symmetry": "B", "area_percent_of_strongest": 3, "kinetic_energy_and_motion": "O 89%"}, {"frequency_cm-1": 272, "symmetry": "A", "area_percent_of_strongest": 9, "kinetic_energy_and_motion": "O 79%, Nb 20%"}, {"frequency_cm-1": 273, "symmetry": "A", "area_percent_of_strongest": 2, "kinetic_energy_and_motion": "O 87%"}, {"frequency_cm-1": 274, "symmetry": "B", "area_percent_of_strongest": 2, "kinetic_energy_and_motion": "O 91%"}, {"frequency_cm-1": 276, "symmetry": "B", "area_percent_of_strongest": "<1", "kinetic_energy_and_motion": "O 85%, Nb 15%"}, {"frequency_cm-1": 277, "symmetry": "A", "area_percent_of_strongest": 1, "kinetic_energy_and_motion": "O 90%"}, {"frequency_cm-1": 281, "symmetry": "A", "area_percent_of_strongest": 1, "kinetic_energy_and_motion": "O 95%"}, {"frequency_cm-1": 284, "symmetry": "B", "area_percent_of_strongest": "<1", "kinetic_energy_and_motion": "O 71%, Nb 28%"}, {"frequency_cm-1": 287, "symmetry": "A", "area_percent_of_strongest": 12, "kinetic_energy_and_motion": "O 66%, Nb 33%"}, {"frequency_cm-1": 288, "symmetry": "B", "area_percent_of_strongest": 2, "kinetic_energy_and_motion": "O 62%, Nb 37%"}, {"frequency_cm-1": 289, "symmetry": "A", "area_percent_of_strongest": 22, "kinetic_energy_and_motion": "O 63%, Nb 36%"}, {"frequency_cm-1": 295, "symmetry": "B", "area_percent_of_strongest": 1, "kinetic_energy_and_motion": "O 70%, Nb 29%"}, {"frequency_cm-1": 298, "symmetry": "A", "area_percent_of_strongest": 1, "kinetic_energy_and_motion": "Nb 60%, O 40%"}, {"frequency_cm-1": 301, "symmetry": "B", "area_percent_of_strongest": "<1", "kinetic_energy_and_motion": "O 86%"}, {"frequency_cm-1": 306, "symmetry": "B", "area_percent_of_strongest": "<1", "kinetic_energy_and_motion": "O 85%"}, {"frequency_cm-1": 312, "symmetry": "A", "area_percent_of_strongest": 7, "kinetic_energy_and_motion": "O 64%, Nb 36%"}, {"frequency_cm-1": 319, "symmetry": "B", "area_percent_of_strongest": "<1", "kinetic_energy_and_motion": "O 63%, Nb 37%"}, {"frequency_cm-1": 323, "symmetry": "B", "area_percent_of_strongest": "<1", "kinetic_energy_and_motion": "O 73%, Nb 26%"}, {"frequency_cm-1": 324, "symmetry": "A", "area_percent_of_strongest": 9, "kinetic_energy_and_motion": "O 61%, Nb 39%"}, {"frequency_cm-1": 329, "symmetry": "A", "area_percent_of_strongest": 10, "kinetic_energy_and_motion": "O 78%, Nb 22%"}, {"frequency_cm-1": 331, "symmetry": "B", "area_percent_of_strongest": "<1", "kinetic_energy_and_motion": "O 92%"}, {"frequency_cm-1": 339, "symmetry": "A", "area_percent_of_strongest": 6, "kinetic_energy_and_motion": "O 93%"}, {"frequency_cm-1": 349, "symmetry": "B", "area_percent_of_strongest": "<1", "kinetic_energy_and_motion": "O 77%, Nb 23%"}, {"frequency_cm-1": 366, "symmetry": "B", "area_percent_of_strongest": "<1", "kinetic_energy_and_motion": "O 97%"}, {"frequency_cm-1": 368, "symmetry": "A", "area_percent_of_strongest": 12, "kinetic_energy_and_motion": "O 74%, Nb 26%"}, {"frequency_cm-1": 373, "symmetry": "B", "area_percent_of_strongest": 1, "kinetic_energy_and_motion": "O 94%"}, {"frequency_cm-1": 376, "symmetry": "A", "area_percent_of_strongest": 8, "kinetic_energy_and_motion": "O 74%, Nb 26%"}, {"frequency_cm-1": 385, "symmetry": "B", "area_percent_of_strongest": "<1", "kinetic_energy_and_motion": "O 97%"}, {"frequency_cm-1": 394, "symmetry": "A", "area_percent_of_strongest": "<1", "kinetic_energy_and_motion": "O 88%"}, {"frequency_cm-1": 402, "symmetry": "A", "area_percent_of_strongest": 2, "kinetic_energy_and_motion": "O 93%"}, {"frequency_cm-1": 423, "symmetry": "A", "area_percent_of_strongest": 2, "kinetic_energy_and_motion": "O 74%, Nb 26%"}, {"frequency_cm-1": 426, "symmetry": "A", "area_percent_of_strongest": 9, "kinetic_energy_and_motion": "O 71%, Nb 29%"}, {"frequency_cm-1": 440, "symmetry": "B", "area_percent_of_strongest": "<1", "kinetic_energy_and_motion": "O 70%, Nb 30%"}, {"frequency_cm-1": 444, "symmetry": "A", "area_percent_of_strongest": 1, "kinetic_energy_and_motion": "O 95%; stretches Nb–O"}, {"frequency_cm-1": 448, "symmetry": "A", "area_percent_of_strongest": "<1", "kinetic_energy_and_motion": "O 85%"}, {"frequency_cm-1": 448, "symmetry": "B", "area_percent_of_strongest": 1, "kinetic_energy_and_motion": "O 86%; stretches Nb–O"}, {"frequency_cm-1": 453, "symmetry": "B", "area_percent_of_strongest": "<1", "kinetic_energy_and_motion": "O 91%; stretches Nb–O"}, {"frequency_cm-1": 459, "symmetry": "B", "area_percent_of_strongest": 3, "kinetic_energy_and_motion": "O 88%; stretches Nb–O"}, {"frequency_cm-1": 461, "symmetry": "B", "area_percent_of_strongest": "<1", "kinetic_energy_and_motion": "O 75%, Nb 25%"}, {"frequency_cm-1": 462, "symmetry": "A", "area_percent_of_strongest": 2, "kinetic_energy_and_motion": "O 78%, Nb 22%"}, {"frequency_cm-1": 466, "symmetry": "B", "area_percent_of_strongest": "<1", "kinetic_energy_and_motion": "O 81%, Nb 19%"}, {"frequency_cm-1": 468, "symmetry": "A", "area_percent_of_strongest": 7, "kinetic_energy_and_motion": "O 87%; stretches Nb–O"}, {"frequency_cm-1": 468, "symmetry": "A", "area_percent_of_strongest": 6, "kinetic_energy_and_motion": "O 92%; stretches Nb–O"}, {"frequency_cm-1": 471, "symmetry": "A", "area_percent_of_strongest": 3, "kinetic_energy_and_motion": "O 95%; stretches Nb–O"}, {"frequency_cm-1": 475, "symmetry": "A", "area_percent_of_strongest": 4, "kinetic_energy_and_motion": "O 83%, Nb 17%"}, {"frequency_cm-1": 475, "symmetry": "B", "area_percent_of_strongest": "<1", "kinetic_energy_and_motion": "O 56%, Nb 44%"}, {"frequency_cm-1": 554, "symmetry": "B", "area_percent_of_strongest": "<1", "kinetic_energy_and_motion": "O 95%; stretches Nb–O"}, {"frequency_cm-1": 577, "symmetry": "A", "area_percent_of_strongest": 100, "kinetic_energy_and_motion": "O 96%; stretches Nb–O"}, {"frequency_cm-1": 590, "symmetry": "A", "area_percent_of_strongest": "<1", "kinetic_energy_and_motion": "O 99%; stretches Nb–O"}, {"frequency_cm-1": 591, "symmetry": "B", "area_percent_of_strongest": 2, "kinetic_energy_and_motion": "O 99%; stretches Nb–O"}, {"frequency_cm-1": 593, "symmetry": "B", "area_percent_of_strongest": 12, "kinetic_energy_and_motion": "O 94%; stretches Nb–O"}, {"frequency_cm-1": 599, "symmetry": "A", "area_percent_of_strongest": 6, "kinetic_energy_and_motion": "O 83%, Nb 17%; stretches Nb–O"}, {"frequency_cm-1": 599, "symmetry": "B", "area_percent_of_strongest": 42, "kinetic_energy_and_motion": "O 99%; stretches Nb–O"}, {"frequency_cm-1": 603, "symmetry": "A", "area_percent_of_strongest": "<1", "kinetic_energy_and_motion": "O 99%; stretches Nb–O"}, {"frequency_cm-1": 607, "symmetry": "B", "area_percent_of_strongest": 65, "kinetic_energy_and_motion": "O 99%; stretches Nb–O"}, {"frequency_cm-1": 650, "symmetry": "B", "area_percent_of_strongest": 2, "kinetic_energy_and_motion": "O 85%; stretches Nb–O"}, {"frequency_cm-1": 657, "symmetry": "A", "area_percent_of_strongest": 3, "kinetic_energy_and_motion": "O 83%, Nb 17%; stretches Nb–O"}, {"frequency_cm-1": 675, "symmetry": "B", "area_percent_of_strongest": "<1", "kinetic_energy_and_motion": "O 90%; stretches Nb–O"}, {"frequency_cm-1": 699, "symmetry": "A", "area_percent_of_strongest": 2, "kinetic_energy_and_motion": "O 85%; stretches Nb–O"}, {"frequency_cm-1": 717, "symmetry": "B", "area_percent_of_strongest": "<1", "kinetic_energy_and_motion": "O 92%; stretches Nb–O"}, {"frequency_cm-1": 737, "symmetry": "B", "area_percent_of_strongest": "<1", "kinetic_energy_and_motion": "O 94%; stretches Nb–O"}, {"frequency_cm-1": 747, "symmetry": "A", "area_percent_of_strongest": 18, "kinetic_energy_and_motion": "O 93%; stretches Nb–O"}, {"frequency_cm-1": 821, "symmetry": "B", "area_percent_of_strongest": "<1", "kinetic_energy_and_motion": "O 92%; stretches Nb–O"}, {"frequency_cm-1": 841, "symmetry": "B", "area_percent_of_strongest": "<1", "kinetic_energy_and_motion": "O 90%; stretches W–O and Nb–O"}, {"frequency_cm-1": 863, "symmetry": "A", "area_percent_of_strongest": 10, "kinetic_energy_and_motion": "O 93%; stretches Nb–O"}, {"frequency_cm-1": 902, "symmetry": "A", "area_percent_of_strongest": 31, "kinetic_energy_and_motion": "O 96%; stretches Nb–O"}, {"frequency_cm-1": 915, "symmetry": "B", "area_percent_of_strongest": "<1", "kinetic_energy_and_motion": "O 95%; stretches Nb–O"}, {"frequency_cm-1": 982, "symmetry": "A", "area_percent_of_strongest": 11, "kinetic_energy_and_motion": "O 95%; stretches Nb–O"}, {"frequency_cm-1": 983, "symmetry": "A", "area_percent_of_strongest": 11, "kinetic_energy_and_motion": "O 96%; stretches Nb–O and W–O"}, {"frequency_cm-1": 986, "symmetry": "B", "area_percent_of_strongest": "<1", "kinetic_energy_and_motion": "O 92%; stretches Nb–O"}, {"frequency_cm-1": 990, "symmetry": "B", "area_percent_of_strongest": "<1", "kinetic_energy_and_motion": "O 93%; stretches Nb–O"}, {"frequency_cm-1": 991, "symmetry": "A", "area_percent_of_strongest": 22, "kinetic_energy_and_motion": "O 92%; stretches Nb–O"}, {"frequency_cm-1": 997, "symmetry": "A", "area_percent_of_strongest": 11, "kinetic_energy_and_motion": "O 93%; stretches Nb–O"}, {"frequency_cm-1": 1008, "symmetry": "B", "area_percent_of_strongest": "<1", "kinetic_energy_and_motion": "O 93%; stretches Nb–O"}], "optical_modes_by_where_symmetry_allows_them": {"Raman and infrared": "67A + 68B"}, "mean_electronic_permittivity": 5.08}, "structure": {"cell": {"a": 22.432, "b": 3.822, "c": 17.837, "beta": 123.4}, "sites": [["Nb", "4c", 0.035, 0.0085, 0.2867], ["Nb", "4c", 0.0828, -0.0323, 0.619], ["Nb", "4c", 0.1311, 0.5122, 0.2324], ["Nb", "4c", 0.1333, 0.9962, 0.9543], ["Nb", "4c", 0.2011, 0.0061, 0.5262], ["Nb", "4c", 0.248, 0.5003, 0.1375], ["W", "2a", 0, 0.2537, 0], ["O", "2b", 0, -0.0071, 0.5], ["O", "4c", 0.0241, 0.0035, 0.6735], ["O", "4c", 0.0338, 0.5079, 0.0986], ["O", "4c", 0.0496, 0.0037, 0.8442], ["O", "4c", 0.0496, 0.5077, 0.2708], ["O", "4c", 0.072, 1.0018, 0.0137], ["O", "4c", 0.0903, 0.494, 0.6313], ["O", "4c", 0.1055, 0.0087, 0.2316], ["O", "4c", 0.1223, 0.007, 0.4038], ["O", "4c", 0.1479, 0.0019, 0.5749], ["O", "4c", 0.1494, 0.5006, 0.9908], ["O", "4c", 0.1748, -0.0022, 0.7504], ["O", "4c", 0.1793, 0.5054, 0.1763], ["O", "4c", 0.1969, 0.0029, 0.9189], ["O", "4c", 0.2067, 0.5074, 0.349], ["O", "4c", 0.2218, 0.5063, 0.5195], ["O", "4c", 0.2243, 1.0013, 0.1029]], "relaxed_in": "r²SCAN", "starting_structure": "a calculated one from the Materials Project"}, "ground_state": {"method": "r²SCAN", "program": "dft", "energy_above_hull_meV_per_atom": 0, "magnetic_order": "none"}, "notes_on_the_results": {"notes": ["Its lines under 50 cm⁻¹ aren't counted among the strongest, in the shares or in the efficiencies. They lie close to the laser's own line, and their areas go nearly as the inverse square of an unsure frequency. As calculated, and in percent of the strongest line above 50 cm⁻¹, the area is 13 at 50 cm⁻¹.", "In the vibration at 577 cm⁻¹, with the largest move of an atom taken as 0.1 Å, the first-order changes of length include −0.11 to +0.11 Å for Nb–O (1.78 to 2.11 Å long, and changing most at 1.82).", "For the three strongest lines above 50 cm⁻¹, the sites with at least 15% of the kinetic energy are: O7 (87%) in the A line at 577 cm⁻¹; O8 (36%), O5 (34%) and O16 (23%) in the B line at 607 cm⁻¹; Nb3 (40%) and Nb1 (32%) in the B line at 122 cm⁻¹. An element's sites are numbered in the structure's order.", "With a least direct gap of only 2.65 eV in r²SCAN, the Raman strengths are rough, and in our test a gap of 1.2 eV gave ZnO the wrong strongest line. They grow fast as a gap narrows, so any error in the gap shows in them, and a laser of 2.33 eV that is near the real gap, or above it, gives other strengths, by resonance."]}, "run_times": {"this_property": ["r²SCAN DFPT Γ-point phonons, permittivity and Born charges with their ground state (46 atoms, 40 k-points, further k-points of its own for the field's response): 12 min on 16 vCPUs (AMD EPYC).", "r²SCAN DFPT Raman tensors and χ⁽²⁾ with their ground state (46 atoms, 24 k-points, 162-point k-mesh for the density and further k-points of its own for the field's response): 9.6 min on 16 vCPUs (AMD EPYC).", "Together these used 5.8 vCPU-hours."]}}